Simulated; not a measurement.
{"formula": "Cr2(CN2)3", "space_group": "R-3c", "property": "surface energy and band edges", "of": {"face": "(1 0 -1 1)", "termination": "N, with CN at 0.15 Å beneath it as cut"}, "method": {"name": "r²SCAN on a slab, with HSE06 for the band edges that are marked so", "program": "dft", "known_error": "Magnets with a gap are untested, and on ten faces of other crystals ionisation energies were on average 0.8 eV too low in r²SCAN and 0.4 eV off in HSE06, and up to 1.7 and 1.1 too low."}, "notes": ["The slab was started in the crystal's magnetic order, and no other was tried at the face.", "The band edges are the crystal's own, and leave out the face's states in the gap.", "The moments are sizes, for each element's outermost atoms, however deep those lie. Each is within a sphere whose radius is about 0.4 of its atom's shortest bond, so a change in that bond at the face changes the value by that alone.", "The cut breaks 11.5 Cr–N (2.03 to 2.09 Å) bonds per nm², for the two new faces together.", "The slab's atoms weren't shaken in DFT, so any distortion that orders the orbitals at the face may have been missed. In our tests with a U on six faces whose ions have a choice of orbitals, shaking lowered two surface energies, by 12 and 23%.", "The slab is bare and stoichiometric. A learned potential (PET-OMat) chose its cut and starting positions, from which r²SCAN relaxed it, with its middle held. A reconstruction may have been missed.", "The remaining notes are on the crystal's structure and ground state.", "r²SCAN can choose the wrong magnetic order, or give one to a crystal that really has none."], "caution": "The crystal's structure or ground state is in some doubt; see the notes after the results.", "values": {"surface_energy_J_per_m2": 0.99, "ionisation_energy_eV": 6.51, "electron_affinity_eV": 4.67, "ionisation_energy_hse06_eV": 7.35, "electron_affinity_hse06_eV": 4.35, "gap_at_face_eV": 0.81, "filled_surface_states_above_valence_top_eV": 0.76, "empty_surface_states_below_conduction_bottom_eV": 0.27, "tensile_surface_stress_averaged_over_directions_N_per_m": -0.2, "outer_atoms_move_out_from_slab_middle_A": {"N": -0.12}, "moment_within_spheres_of_topmost_atoms_μB": {"Cr": 2.37}, "their_moment_within_spheres_in_the_crystal_μB": {"Cr": 2.48}}, "structure": {"cell": {"a": 5.497, "c": 27.957}, "sites": [["Cr", "12c", 0, 0, 0.1652], ["C", "18e", 0.3165, 0, 0.25], ["N", "36f", 0.0018, 0.3811, 0.5405]], "relaxed_in": "r²SCAN", "starting_structure": "a calculated one from the Materials Project", "slab": {"atoms": 110, "thickness_A": 23.5, "surface_cell": {"a": 5.5, "b": 9.84, "gamma": 106.2}}}, "ground_state": {"method": "r²SCAN", "program": "dft", "energy_above_hull_meV_per_atom": 51, "magnetic_order": "ferromagnetic"}, "notes_on_the_results": {"notes": ["The remaining notes are on the crystal's structure and ground state.", "Without a U, the gap in r²SCAN of a compound with moments on an open d shell can be several times too narrow."]}, "run_times": {"this_property": ["The learned potential PET-OMat, first guess at the structure, which DFT may not use (22 atoms): 9 s on 4 vCPUs (Intel Xeon).", "The learned potential PET-OMat, screening and relaxations of candidate slabs, 4 runs: from 2.4 min (at most 96 atoms, 1 face) to 8.0 min (at most 96 atoms, 9 faces) on 16 vCPUs, summing to 18 min.", "r²SCAN relaxation in a fixed cell, 6 runs (spin-polarised, cell with vacuum): from 34 s (66 atoms, 6 k-points, 6 steps) to 2.7 min (132 atoms, 9 k-points, 5 steps) on 16 vCPUs (AMD EPYC), summing to 8.4 min.", "r²SCAN single point, 8 runs (spin-polarised, cell with vacuum): from 25 s (66 atoms, 6 k-points) to 2.2 min (110 atoms, 18 k-points) on 16 vCPUs (AMD EPYC), summing to 7.9 min.", "r²SCAN single point, 4 runs (spin-polarised): from 18 s (22 atoms, 72 k-points) to 3.8 min (88 atoms, 9 k-points, cell with vacuum) on 4 vCPUs, summing to 5.1 min.", "r²SCAN single point with band energies, 3 runs (spin-polarised, cell with vacuum): from 2.4 min (110 atoms, 12 k-points, bands at 18 k-points) to 3.4 min (132 atoms, 9 k-points, bands at 14 k-points) on 16 vCPUs (AMD EPYC), summing to 8.8 min.", "r²SCAN single point with band energies (22 atoms, 32 k-points, bands at 1 k-point, spin-polarised): 12 s on 4 vCPUs (AMD EPYC).", "HSE06 single point with band energies (22 atoms, 32 k-points, bands at 2 k-points, spin-polarised): 59 s on 16 vCPUs (AMD EPYC).", "HSE06 single point, 2 runs (66 atoms, 6 k-points, spin-polarised, cell with vacuum): 45 to 48 min each on 16 vCPUs (AMD EPYC).", "HSE06 single point (88 atoms, 4 k-points, spin-polarised, cell with vacuum): 84 min on 32 vCPUs (AMD EPYC).", "Together these used 82 vCPU-hours.", "These runs were for 3 cuts of its faces together."]}}